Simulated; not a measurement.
{"formula": "LaMg11Rh", "space_group": "C2/m", "property": "plasma frequency and Fermi velocity", "method": {"name": "r²SCAN", "program": "The DFT code and BoltzTraP2 26.3.1", "known_error": "In our tests on 28 metals, its plasma frequencies missed the measured ones by 13% in the median and were mostly too high, most of all in the magnets Fe and FeSn, at 1.7 and 2.6 times the measured."}, "notes": ["BoltzTraP2 interpolated the bands from 4599 irreducible k-points. The sums over the Fermi surface are at 300 K, without spin–orbit coupling. The plasma frequency is Drude's, unscreened. All electrons are taken to have one mean free path λ, which isn't calculated. Correlations that make electrons heavier are left out."], "values": {"plasma_frequency_eV": 3.7, "rms_fermi_velocity_1e5_m_per_s": 4.79, "resistivity_times_mean_free_path_1e-16_ohm_m2": 18.8, "lowest_plasma_frequency_eV": 3.42, "highest_plasma_frequency_eV": 4.04, "resistivity_times_mean_free_path_along_best_axis_1e-16_ohm_m2": 16.6, "resistivity_times_mean_free_path_along_worst_axis_1e-16_ohm_m2": 20.1}, "structure": {"cell": {"a": 5.688, "b": 14.277, "c": 7.705, "beta": 110.46}, "sites": [["La", "2a", 0, 0, 0], ["Mg", "2c", 0, 0, 0.5], ["Mg", "4e", 0.25, 0.25, 0], ["Mg", "8j", 0.0964, 0.3971, 0.2259], ["Mg", "8j", 0.1977, 0.1673, 0.3626], ["Rh", "2d", 0, 0.5, 0.5]], "relaxed_in": "r²SCAN", "starting_structure": "a calculated one from the Alexandria database"}, "ground_state": {"method": "r²SCAN", "program": "dft", "energy_above_hull_meV_per_atom": 29, "magnetic_order": "none"}, "notes_on_the_results": {"notes": ["The plasma frequency is 4.04 eV at 10° from a, 3.62 at 10° from the normal to the ab plane and 3.42 along b, with a root mean square of 3.70. On their own k-mesh, these sums have 0.52 states per eV and atom at the Fermi level.", "The resistivity times λ is 16.6 × 10⁻¹⁶ Ω m² at 9° from a, 20.0 at 9° from the normal to the ab plane and 20.1 along b, with a harmonic mean of 18.8."]}, "run_times": {"this_property": ["r²SCAN single point with band energies, 11 runs (13 atoms, 192 k-points): from 17 s (bands at 97 k-points) to 63 s (bands at 1,646 k-points) on 16 vCPUs (AMD EPYC), summing to 6.3 min.", "BoltzTraP2, band interpolation and Boltzmann transport, 4 runs (13 atoms): from 3 s (7 bands, 97 irreducible k-points) to 15 s (8 bands, 1,646 irreducible k-points) on 4 vCPUs (AMD EPYC), summing to 28 s.", "BoltzTraP2, band interpolation and Boltzmann transport (13 atoms, 8 bands, 4,599 irreducible k-points): 62 s on 32 vCPUs (Intel Xeon).", "Together these used 2.3 vCPU-hours."]}}